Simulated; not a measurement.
{"formula": "Nb2Se9", "space_group": "P-1", "property": "point defect", "of": {"defect": "Sb on Se's site", "site": ["Se", "2i", 0.0759, 0.8405, 0.1747]}, "method": {"name": "r²SCAN+rVV10 supercell at one k-point, searched from several starting structures in PBEsol, corrected for its size, and set against HSE06's band edges", "program": "VASP 6.6.1, with our DFT code for the band edges and the permittivity, and pydefect 0.10.1 for the correction", "known_error": "Twenty-four acceptors' levels were 0.26 eV from measured ones on average, and mostly too deep; formation energies were 0.5 eV off for Schottky and Frenkel pairs, nearly all in halides, and a like calculation of neutral oxygen vacancies was 0.8 eV off."}, "notes": ["Only the nearest neighbours are listed, so longer bonds may be left out."], "caution": "Some of these results are doubtful; see the notes after them.", "values": {"host_band_gap_eV": 1.48, "stable_charges": [0, -1], "further_charges_may_be_stable": true, "transition_levels": [{"charges": "0/-1", "above_valence_band_eV": 0.65, "below_conduction_band_eV": 0.83}], "formation_energy_with_fermi_level_at_valence_band_top_eV": {"0": 1.73, "-1": 2.38}, "formation_energy_with_fermi_level_in_mid_gap_eV": 1.64, "growth_for_these_energies": {"favours_the_defect": "most", "chemical_potentials_from_elements_at_0_K_eV": {"Sb": -0.69, "Se": -0.02}, "in_equilibrium_with": ["solid NbSe₃ from the Materials Project", "solid Sb₂Se₃ from the Materials Project"]}, "unpaired_electrons": {"0": 1, "-1": 0}, "capture_of_a_carrier": {"charge_before": 0, "captures": "electron", "zero_phonon_line_eV": 0.83, "relaxation_energy_eV": 0.29, "mean_phonon_energy_meV": 19, "huang_rhys_factor": 15.4, "classical_barrier_to_nonradiative_capture_eV": 0.26, "emission_peak_if_radiative_eV": 0.54, "emission_width_at_300_K_eV": 0.29}}, "structure": {"cell": {"a": 8.213, "b": 8.351, "c": 8.464, "alpha": 98.83, "beta": 94.66, "gamma": 91.96}, "sites": [["Nb", "2i", 0.0838, 0.1375, 0.1023], ["Nb", "2i", 0.4109, 0.4022, 0.3626], ["Se", "2i", 0.0515, 0.5936, 0.7793], ["Se", "2i", 0.0759, 0.8405, 0.1747], ["Se", "2i", 0.1089, 0.2878, 0.4146], ["Se", "2i", 0.1666, 0.0258, 0.8104], ["Se", "2i", 0.2303, 0.4265, 0.0884], ["Se", "2i", 0.311, 0.6824, 0.5046], ["Se", "2i", 0.4046, 0.0954, 0.1913], ["Se", "2i", 0.4646, 0.3039, 0.6445], ["Se", "2i", 0.4734, 0.6889, 0.917]], "relaxed_in": "r²SCAN+rVV10", "starting_structure": "a calculated one from the Materials Project"}, "ground_state": {"method": "r²SCAN+rVV10", "program": "our DFT code", "energy_above_hull_meV_per_atom": 0, "magnetic_order": "none"}, "notes_on_the_results": {"notes": ["Charges from +1 to −1 were calculated, in a supercell of 66 atoms whose images lie 11.9 Å apart. There, at one mean-value k-point, away from Γ, VASP relaxed nine defect structures with PBEsol, and then, with r²SCAN+rVV10, the best at each charge that the defect held. A relaxation stops, often at its first step in the second functional, once it is predicted to gain under 4 meV more in the first or 8 meV in the second, and that gain is counted. One that runs out of steps may have up to 50 meV left. The size correction (after Kumagai and Oba) uses a static permittivity of 7 to 22 by axis. Of three sites it is on the one that is lowest at a charge of −1, by 0.10 and 0.14 eV in PBEsol. Its other charges were started only there, and on another site its levels may differ. Of the nine sites that Se has, only three were calculated.", "Aligned by the mean electrostatic potential, HSE06's valence-band top lies 0.30 eV below r²SCAN+rVV10's, and its conduction-band bottom 0.30 eV above r²SCAN+rVV10's, whose gap is 0.89 eV with the supercell's settings. Unless it is said below, a deep level stays put while those edges move, so its depth changes by that edge's shift.", "At a charge of −1, it has 2 Se at 2.56 to 2.75 Å and 2 Nb at 2.87 to 3.05 Å, where Se had 1 Se at 2.32 Å and 2 Nb at 2.64 Å, and lies 0.3 Å off the site. At a charge of 0, with one unpaired electron and 80% of the atoms' spin on two Nb, it has 2 Se at 2.56 to 3.02 Å and 2 Nb at 2.83 to 2.96 Å, where Se had 1 Se at 2.32 Å and 2 Nb at 2.64 Å. At a charge of +1, it has 2 Se at 2.57 to 3.09 Å and 2 Nb at 2.80 to 3.00 Å, where Se had 1 Se at 2.32 Å and 2 Nb at 2.64 Å.", "At a charge of 0 the defect can capture an electron from the conduction-band bottom, which frees 0.83 eV. The atoms then move, by 6.9 amu^½ Å in mass-weighted distance, and give 0.29 eV to phonons, so the emission peaks at 0.54 eV. Of that relaxation, 0.05 eV is the correction for the cell's size, mostly for the ions' polarisation beyond it. The motion and its forces are only those within the cell. By the forces that set off that motion, the phonons' mean energy is 19 meV, and so the Huang–Rhys factor is 15. That makes the band 0.17 eV wide at half its height in the cold, and 0.29 eV at 300 K. The two states' parabolas cross 0.26 eV up, which is the classical barrier to capture without light. Any error in HSE06's gap passes into these energies. Stiff modes rule the phonons' mean energy, so the Huang–Rhys factor is a lower bound. In our tests in GaN, this method's emission peaks were 0.15 to 0.9 eV too low.", "The energy at a charge of +1 turns on whether one of its orbitals shifts with a band edge from r²SCAN to HSE06, so neither that nor its levels are settled. Whether a charge more positive than 0 is stable isn't known, since that turns on an energy that this method can't give.", "These numbers aren't settled, and are only for information. With the Fermi level at the valence-band top, the formation energy came out at 1.51 eV at a charge of +1. Counted from the valence-band top, the runs put the level (+1/0) at 0.23 eV.", "The remaining notes are on the crystal's structure and ground state.", "At its size, the gap in r²SCAN+rVV10 is typically 20 to 40% too narrow, by our tests, and can be under half the real one."]}, "run_times": {"this_property": ["Our DFT code, r²SCAN single point, 2 runs (22 atoms): 9 s (3×3×3 k-mesh) and 18 s (80 k-points) on 16 vCPUs (AMD EPYC).", "Our DFT code, r²SCAN single point with band energies, 4 runs (22 atoms): from 10 s (36 k-points, bands at 4 k-points) to 52 s (48 k-points, bands at 151 k-points) on 16 vCPUs (AMD EPYC), summing to 1.9 min.", "Our DFT code, HSE06 single point with band energies (22 atoms, 24 k-points, bands at 3 k-points): 6.0 min on 32 vCPUs (AMD EPYC).", "Our DFT code, r²SCAN DFPT Γ-point phonons, permittivity and Born charges with their ground state (22 atoms, 48 k-points, further k-points of its own for the field's response): 6.9 min on 16 vCPUs (AMD EPYC).", "pydefect, finite-size charge corrections, 10 runs: 2 s each on 4 vCPUs (AMD EPYC), summing to 20 s.", "Its runs, timed or not, include those on the perfect crystal, and any on an element, but not those behind its hull of competing phases."]}}